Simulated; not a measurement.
{"formula": "Gd3ZrO", "space_group": "Pm-3m", "property": "relaxed structure and formation energy", "method": {"name": "r²SCAN", "program": "dft", "known_error": "On compounds other than oxides and halides in our tests, it missed measured formation enthalpies by 0.06 eV per atom and volumes by 1.6% on average. Its competing phases and elements may have used one too. Put on one zero, their energies agreed within 0.13 meV per atom in nine of ten, but about one magnetic run in fifty ended in another state."}, "notes": ["A learned potential took the relaxation's first steps, and DFT finished it. No distortion of lower symmetry was looked for, except any that an order of spins or orbitals brings, so the crystal may be unstable against one.", "The hull is built from a list of measured and predicted phases of these elements, in the same method. Most of those were relaxed by a learned potential and then loosely by DFT, which in a few left the potential's cell as it was.", "In our tests the cohesive energies of 22 transition metals missed by 0.4 eV per atom on average, and a compound carries its elements' errors in proportion.", "The states at the Fermi level are averaged over about 0.1 eV.", "The formation energy is relative to ferromagnetic hcp Gd, ω-Zr (lower in r²SCAN than its usual form) and O₂ molecules.", "Our list of phases has no other structure of this formula, so none was compared.", "r²SCAN can give a metal moments that are too large, or that the real one lacks, and can choose the wrong order."], "values": {"formation_energy_eV_per_atom": -1.118, "energy_above_hull_meV_per_atom": 122, "cohesive_energy_eV_per_atom": 5.24, "band_gap_eV": 0.0, "states_at_fermi_level_per_eV_per_atom": 0.86, "unenhanced_sommerfeld_coefficient_mJ_per_K2_per_mol_of_atoms": 2.03, "density_g_per_cm3": 8.14, "volume_Å3_per_atom": 23.62, "magnetic_order": "antiferromagnetic", "kind_of_order_is_decided_in_this_method": true, "net_moment_μB_per_formula_unit": 0.0, "dimensions_of_bonding": 3, "is_polar": false, "nearest_neighbours_Å": {"Gd–O": 2.45, "Gd–Zr": 3.47}, "neighbours": {"Gd": "2 O at 2.45 Å (180° apart), 8 Gd at 3.47 Å and 4 Zr at 3.47 Å", "Zr": "12 Gd at 3.47 Å [cuboctahedron]", "O": "6 Gd at 2.45 Å [OGd₆ octahedron]"}, "lowest_mixture_of_other_formulas": [{"formula": "Gd", "share_of_atoms": 0.467}, {"formula": "Gd2O3", "space_group": "Ia-3", "share_of_atoms": 0.333, "formation_energy_eV_per_atom": -3.722, "structure_is_from": "the Materials Project"}, {"formula": "Zr", "share_of_atoms": 0.2}], "energy_above_that_mixture_meV_per_atom": 122}, "structure": {"cell": {"a": 4.906}, "sites": [["Gd", "3c", 0, 0.5, 0.5], ["Zr", "1a", 0, 0, 0], ["O", "1b", 0.5, 0.5, 0.5]], "relaxed_in": "r²SCAN", "before_relaxation": {"source": "a calculated one from the Alexandria database", "space_group": "Pm-3m", "cell": {"a": 4.885}, "sites": [["Gd", "3c", 0, 0.5, 0.5], ["Zr", "1a", 0, 0, 0], ["O", "1b", 0.5, 0.5, 0.5]]}}, "notes_on_the_results": {"notes": ["In its magnetic order, a distortion strains the crystal by up to 1.0% and shifts atoms by up to 0.06 Å, which is averaged out in the structure that is given. Before that averaging, 2/3 of Gd has 2 O at 2.47 Å and 1/3 has 2 O at 2.43 Å."]}, "run_times": {"relaxation_and_ground_state": ["The learned potential PET-OMat, first guess at the structure, which DFT may not use (5 atoms): 6 s on 4 vCPUs (AMD EPYC).", "r²SCAN single point, 10 runs (spin-polarised): from 6 s (5 atoms, 5×5×5 k-mesh) to 48 s (10 atoms, 216 k-points, light settings) on 4 vCPUs, summing to 3.7 min.", "r²SCAN single point (10 atoms, 432 k-points, spin-polarised): 23 s on 16 vCPUs (AMD EPYC).", "r²SCAN relaxation (5 atoms, 500 k-points, spin-polarised, 7 steps): 17 s on 4 vCPUs (AMD EPYC 9R45).", "r²SCAN relaxation, 2 runs (spin-polarised): 13 s (5 atoms, 500 k-points, 4 steps) and 27 s (10 atoms, 192 k-points, 5 steps) on 16 vCPUs (AMD EPYC).", "r²SCAN single point, 2 runs (spin-polarised, light settings): 26 s (5 atoms, 500 k-points) and 43 s (10 atoms, 216 k-points) on 4 vCPUs (AMD EPYC).", "r²SCAN single point with band energies (10 atoms, 432 k-points, bands at 121 k-points, spin-polarised): 39 s on 16 vCPUs (AMD EPYC).", "Together these used 48 vCPU-minutes."]}}